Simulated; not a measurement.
{"material": "Ca2MgPt2", "space_group": "Immm (71)", "method": "Plane-wave PAW DFT in our DFT code, on a perfect, fully ordered crystal, which may really be disordered, or stable only at another pressure or temperature. The main method, r²SCAN, relaxed it at 0 K within its space group, and searched its primitive cell for a lower electronic or magnetic state. Its Fermi surface is in r²SCAN, PBEsol, LAK (the meta-GGA of Lebeda, Aschebrock and Kümmel), HSE06 and r²SCAN with spin–orbit coupling, all from that structure and any moments, with no further search. Spin–orbit coupling is left out unless it's named. The interpolated bands were cut into sheets at a row of energies, for a thermal mean at 295 K, and Chambers's formula was summed over the electrons' semiclassical orbits on them, without magnetic breakdown. Except in any section on phonons, the scattering isn't calculated. Every state is assumed to have either the same mean free path λ or the same relaxation time, whose size then cancels from the weak-field Hall coefficient. In r²SCAN and HSE06 the sheets are the program's coarser ones, since the run with the usual ones failed. The Hall tensors for assumed scattering in r²SCAN and HSE06, at 295 K, and any bands' parts of them, come instead from further runs, in which our own code summed the weak-field limit of Chambers's formula over the sheets' triangles, with no orbits. Those sheets were cut at the usual accuracy.", "definitions": "The Hall tensor R is that of E = (R B) × J, and is negative for electrons. Its mean is a third of its trace. The Hall density is 1/|eR|, from that mean, and counts the carriers only for a single round pocket. ρλ is the resistivity times an equal path, and its mean is that of the mean conductivity. The Hall mobility is the size of the mean R over the mean resistivity, so in an anisotropic metal it mixes directions. It's left out where the anisotropy is extreme, or puts it above the mobility for every choice of axes. The ballistic conductance is per area of the named plane. x lies along a, y in the plane of a and b, and z at right angles to both.", "tests": "Our tests, as shares of a Hall tensor's largest component (or of 0.5e-10 m³/C, if that is more), for assumed scattering: in the main method, finer meshes and sheets moved about 4,000 metals' tensors at 0 K by a median 0.3%, about one in 100 by over 10%, and the worst by 56%. Our own sum over the triangles stands in for the orbits where the usual sheets failed, where ρλ differs over tenfold between directions, or where the tensors at 0 and 295 K lie very far apart. In PBEsol, VASP with BoltzTraP2 repeated 131 cells of up to 8 atoms within a median 2.5% for equal paths and 5% for equal times, though a tenth were over about 20% off, and the worst 73%. The finer settings moved the mean transverse magnetoresistance at 100 T nm by a median 0.3% of itself and up to 20%, where it's over 0.001%. HSE06's k-mesh is twice as coarse as the others', and neither it nor the phonons' meshes were tested.", "lab_check": "Our Hall coefficients missed their lab check, which was fixed beforehand for equal paths. In 15 nonmagnetic compounds at room temperature, two of them silicides and none an aluminide, the main method's differed from the measured ones by a median 59%, with one sign wrong, and 5 of 14 elements' signs were wrong too. For equal times the compounds' differed by 57%, with no sign wrong. With the phonons' own scattering they differed by 39%, with no sign wrong, in the 14 that gave a value. Most of the measurements are of films or were read off figures, and three doubtful ones were left out. Other studies of three of our worst misses, which we looked for only afterwards, differ from those used by up to tenfold and lie nearer to ours, so these figures may overstate our errors up to twofold.", "doubts": ["Some of these results are doubtful; see the notes after them."], "with_the_phonons'_scattering": "Its phonons weren't calculated, so its stability is unchecked too.", "Hall_coefficient_at_295_K_for_assumed_scattering_1e-10_m3_C": {"r²SCAN": {"equal_mean_free_paths": {"field along a": 0.209, "field along b": -1.2, "field along c": -0.511, "mean": -0.501}, "equal_relaxation_times": {"field along a": -0.228, "field along b": -1.28, "field along c": 0.108, "mean": -0.466}}, "PBEsol": {"equal_mean_free_paths": {"field along a": 0.584, "field along b": -0.664, "field along c": -0.388, "mean": -0.156}, "equal_relaxation_times": {"field along a": 0.011, "field along b": -1.16, "field along c": 0.298, "mean": -0.283}}, "LAK": {"equal_mean_free_paths": {"field along a": -0.207, "field along b": -1.58, "field along c": -0.626, "mean": -0.806}, "equal_relaxation_times": {"field along a": -0.497, "field along b": -1.36, "field along c": -0.145, "mean": -0.669}}, "HSE06": {"equal_mean_free_paths": {"field along a": -0.597, "field along b": -1.78, "field along c": -0.791, "mean": -1.05}, "equal_relaxation_times": {"field along a": -1.0, "field along b": -1.55, "field along c": -0.523, "mean": -1.02}}, "r²SCAN with spin–orbit coupling": {"equal_mean_free_paths": {"field along a": -0.24, "field along b": -2.32, "field along c": -1.06, "mean": -1.21}, "equal_relaxation_times": {"field along a": -1.14, "field along b": -1.74, "field along c": -1.63, "mean": -1.5}}}, "its_mean_for_equal_paths": {"sign": "All 5 methods with a value have it negative, though they share that assumption.", "range_across_methods_1e-10_m3_C": 1.05, "as_percent_of_their_mean_size": 140.0}, "from_that_mean": {"r²SCAN": {"sign": "as of electrons", "Hall_density_1e22_per_cm3": 12.5, "Hall_density_per_atom": 2.74, "Hall_mobility_for_each_nm_of_path_cm2_V_s": 0.341}, "PBEsol": {"sign": "as of electrons", "Hall_density_1e22_per_cm3": 40.0, "Hall_density_per_atom": 8.78, "Hall_mobility_for_each_nm_of_path_cm2_V_s": 0.105}, "LAK": {"sign": "as of electrons", "Hall_density_1e22_per_cm3": 7.75, "Hall_density_per_atom": 1.7, "Hall_mobility_for_each_nm_of_path_cm2_V_s": 0.547}, "HSE06": {"sign": "as of electrons", "Hall_density_1e22_per_cm3": 5.92, "Hall_density_per_atom": 1.3, "Hall_mobility_for_each_nm_of_path_cm2_V_s": 0.712}, "r²SCAN with spin–orbit coupling": {"sign": "as of electrons", "Hall_density_1e22_per_cm3": 5.16, "Hall_density_per_atom": 1.13, "Hall_mobility_for_each_nm_of_path_cm2_V_s": 0.767}}, "by_band_in_r²SCAN_for_equal_paths": {"about": "The bands near the Fermi level, upwards in energy, but for those with next to no part. Two that a screw axis sticks together on a face of the zone count as one.", "bands": [{"percent_of_the_conductivity": 1.4, "part_of_the_mean_Hall_coefficient_1e-10_m3_C": 0.345}, {"percent_of_the_conductivity": 52.6, "part_of_the_mean_Hall_coefficient_1e-10_m3_C": 1.36}, {"percent_of_the_conductivity": 46.1, "part_of_the_mean_Hall_coefficient_1e-10_m3_C": -2.19}, {"percent_of_the_conductivity": 0.0, "part_of_the_mean_Hall_coefficient_1e-10_m3_C": -0.009}]}, "magnetoresistance": {"about": "The rise of the resistivity in a field, in % and to no finer than 0.001, for equal paths. It depends only on the field times the path. A mean is over fields and currents along x, y and z. These values have no lab check.", "transverse_mean": {"r²SCAN": {"100 T nm": 1.1, "1000 T nm": 31.0}, "PBEsol": {"100 T nm": 1.2, "1000 T nm": 32.0}, "LAK": {"100 T nm": 1.0, "1000 T nm": 29.0}, "HSE06": {"100 T nm": 1.0, "1000 T nm": 29.0}, "r²SCAN with spin–orbit coupling": {"100 T nm": 0.82, "1000 T nm": 28.0}}, "longitudinal_mean": {"r²SCAN": {"100 T nm": 0.5, "1000 T nm": 11.0}, "PBEsol": {"100 T nm": 0.59, "1000 T nm": 13.0}, "LAK": {"100 T nm": 0.47, "1000 T nm": 10.0}, "HSE06": {"100 T nm": 0.48, "1000 T nm": 10.0}, "r²SCAN with spin–orbit coupling": {"100 T nm": 0.27, "1000 T nm": 8.0}}, "in_r²SCAN_at_100_T_nm": {"field along x": {"current along x": 0.42, "current along y": 0.77, "current along z": 0.69}, "field along y": {"current along x": 0.92, "current along y": 0.46, "current along z": 0.88}, "field along z": {"current along x": 1.4, "current along y": 2.0, "current along z": 0.62}}}, "Fermi_surface": {"r²SCAN": {"rho_lambda_1e-16_ohm_m2": {"along a": 13.1, "along b": 12.8, "along c": 20.2, "mean": 14.7}, "mean_speed_1e5_m_s": 7.54, "ballistic_conductance_1e15_S_m2": {"(001)": 0.382, "(100)": 0.523, "(010)": 0.558, "(110)": 0.547, "(101)": 0.524, "(011)": 0.527, "(111)": 0.542}}, "PBEsol": {"rho_lambda_1e-16_ohm_m2": {"along a": 13.3, "along b": 12.9, "along c": 20.3, "mean": 14.9}, "mean_speed_1e5_m_s": 7.18, "ballistic_conductance_1e15_S_m2": {"(001)": 0.379, "(100)": 0.517, "(010)": 0.548, "(110)": 0.54, "(101)": 0.517, "(011)": 0.522, "(111)": 0.536}}, "LAK": {"rho_lambda_1e-16_ohm_m2": {"along a": 13.0, "along b": 13.0, "along c": 20.0, "mean": 14.7}, "mean_speed_1e5_m_s": 7.7, "ballistic_conductance_1e15_S_m2": {"(001)": 0.384, "(100)": 0.524, "(010)": 0.554, "(110)": 0.548, "(101)": 0.527, "(011)": 0.523, "(111)": 0.542}}, "HSE06": {"rho_lambda_1e-16_ohm_m2": {"along a": 13.3, "along b": 13.4, "along c": 19.1, "mean": 14.8}, "mean_speed_1e5_m_s": 8.73, "ballistic_conductance_1e15_S_m2": {"(001)": 0.399, "(100)": 0.518, "(010)": 0.54, "(110)": 0.537, "(101)": 0.524, "(011)": 0.517, "(111)": 0.534}}, "r²SCAN with spin–orbit coupling": {"rho_lambda_1e-16_ohm_m2": {"along a": 13.9, "along b": 14.0, "along c": 21.3, "mean": 15.8}, "mean_speed_1e5_m_s": 6.81, "ballistic_conductance_1e15_S_m2": {"(001)": 0.361, "(100)": 0.494, "(010)": 0.516, "(110)": 0.511, "(101)": 0.496, "(011)": 0.487, "(111)": 0.505}}}, "at_0_K": {"Hall_coefficient_1e-10_m3_C": {"r²SCAN": {"equal_mean_free_paths": {"field along a": -0.218, "field along b": -2.47, "field along c": -0.843, "mean": -1.18}, "equal_relaxation_times": {"field along a": -0.282, "field along b": -1.41, "field along c": 0.075, "mean": -0.539}}}, "largest_change_of_a_component_with_finer_meshes_and_sheets_in_r²SCAN": {"equal_mean_free_paths": {"1e-10_m3_C": 0.001, "percent_of_the_largest_component": 0.1}, "equal_relaxation_times": {"1e-10_m3_C": 0.002, "percent_of_the_largest_component": 0.2}}}, "copper_calculated_likewise": {"Hall_coefficient_at_295_K_1e-10_m3_C": {"with_the_phonons'_scattering": {"r²SCAN": -0.399, "PBEsol": -0.389, "RPBE": -0.477}, "equal_mean_free_paths": {"r²SCAN": -0.357, "PBEsol": -0.358, "LAK": -0.35, "HSE06": -0.375}, "equal_relaxation_times": {"r²SCAN": -0.452, "PBEsol": -0.453, "LAK": -0.444, "HSE06": -0.472}}, "transverse_magnetoresistance_at_100_T_nm_percent": {"r²SCAN": 0.027, "PBEsol": 0.027, "LAK": 0.027, "HSE06": 0.028}}, "structure_in_r²SCAN": {"conventional_cell": {"lengths_A": [4.2929, 5.8387, 8.7651], "angles_deg": [90.0, 90.0, 90.0]}, "primitive_vectors_A": [[-2.1464, 2.9193, 4.3826], [2.1464, -2.9193, 4.3826], [2.1464, 2.9193, -4.3826]], "fractional_sites": [["Ca", 0.3, 0.3, 0.0], ["Ca", 0.7, 0.7, 0.0], ["Mg", 0.0, 0.5, 0.5], ["Pt", 0.2679, 0.0, 0.2679], ["Pt", 0.7321, 0.0, 0.7321]]}, "notes_on_the_results": {"doubts": ["For a field along at least one axis, the Hall coefficient's sign depends on the scattering.", "In r²SCAN its bands' parts of the mean Hall coefficient for equal paths nearly cancel, so unequal scattering could change even its sign."]}, "run_times": ["r²SCAN relaxation of the crystal, with a search for lower electronic states, in our DFT code (5 atoms): 1,030 s on 32 vCPUs (Intel Xeon).", "r²SCAN Fermi sheets at 295 K, with their orbits in a magnetic field, in our DFT code, in which at least one calculation stopped for want of memory: 197 s on 16 vCPUs (Intel Xeon).", "r²SCAN Fermi sheets at 295 K, with their orbits in a magnetic field, in our DFT code (5 atoms): 83 s on 16 vCPUs (Intel Xeon).", "r²SCAN Fermi sheets at 0 K, with their orbits in a magnetic field, in our DFT code, 2 runs (5 atoms): 90 to 174 s each on 16 vCPUs (Intel Xeon).", "PBEsol Fermi sheets at 295 K, with their orbits in a magnetic field, in our DFT code (5 atoms): 283 s on 16 vCPUs (Intel Xeon).", "LAK Fermi sheets at 295 K, with their orbits in a magnetic field, in our DFT code (5 atoms): 433 s on 16 vCPUs (Intel Xeon).", "HSE06 Fermi sheets at 295 K, with their orbits in a magnetic field, in our DFT code, in which at least one calculation stopped for want of memory: 192 s on 16 vCPUs (Intel Xeon).", "HSE06 Fermi sheets at 295 K, with their orbits in a magnetic field, in our DFT code (5 atoms): 81 s on 16 vCPUs (Intel Xeon).", "r²SCAN with spin–orbit coupling Fermi sheets at 295 K, with their orbits in a magnetic field, in our DFT code (5 atoms): 210 s on 16 vCPUs (Intel Xeon).", "r²SCAN Fermi sheets at 295 K, for the sum over their triangles, in our DFT code (5 atoms): 521 s on 16 vCPUs (Intel Xeon).", "HSE06 Fermi sheets at 295 K, for the sum over their triangles, in our DFT code (5 atoms): 395 s on 16 vCPUs (Intel Xeon 6975P-C)."]}